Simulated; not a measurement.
{"formula": "CuAuSe3S", "space_group": "P2_1/m", "property": "electric field gradients and quadrupole couplings", "method": {"name": "r²SCAN", "program": "dft", "known_error": "These runs use's own PAW data, which differ from the ground state's."}, "notes": ["The gradients are for atoms at rest. Vzz is the tensor's principal value of largest size. A coupling is the size of eQVzz/h, for the isotope's tabulated quadrupole moment Q (Stone, IAEA, INDC(NDS)-0833, 2021). A site's number counts its element's sites in the structure's order.", "Spin–orbit coupling is left out, which can move the gradients at and beside Au. In our tests it moved some heavy elements' by next to nothing, and Bi's in Bi₂Se₃ by over half.", "The remaining notes are on the crystal's structure and ground state.", "r²SCAN puts Cu's and Ag's filled d levels too high, so such a compound's gap is typically 0.6 to 1.1 eV too narrow, and can close."], "caution": "Some of these results are doubtful; see the notes after them.", "values": {"sites": {"Cu": {"Vzz_1e21_V_per_m2": -2.42, "asymmetry": 0.16, "isotope": "63Cu", "quadrupole_coupling_size_MHz": 12.9, "highest_NQR_line_MHz": 6.46}, "Au": {"Vzz_1e21_V_per_m2": 25.7, "asymmetry": 0.21, "Vzz_axis": "at 90° to its shortest bond (to S)", "isotope": "197Au", "quadrupole_coupling_size_MHz": 340, "highest_NQR_line_MHz": 171}, "Se1": {"Vzz_1e21_V_per_m2": -49.4, "asymmetry": 0.37}, "Se2": {"Vzz_1e21_V_per_m2": 40.5, "asymmetry": 0.87}, "S": {"Vzz_1e21_V_per_m2": -14.4, "asymmetry": 0.37, "isotope": "33S", "quadrupole_coupling_size_MHz": 24.1, "highest_NQR_line_MHz": 12.3}}}, "structure": {"cell": {"a": 4.403, "b": 7.392, "c": 8.01, "beta": 91.3}, "sites": [["Cu", "2e", 0.4848, 0.25, 0.3304], ["Au", "2a", 0, 0, 0], ["Se", "2e", 0.5626, 0.25, 0.6335], ["Se", "4f", 0.1092, 0.0027, 0.3067], ["S", "2e", 0.6851, 0.25, 0.07]], "relaxed_in": "r²SCAN", "starting_structure": "a calculated one, made by putting other elements into a structure from the Materials Project or the Crystallography Open Database and relaxing it with the learned potential PET-OMat"}, "ground_state": {"method": "r²SCAN", "program": "dft", "energy_above_hull_meV_per_atom": 28, "magnetic_order": "none"}, "notes_on_the_results": {"notes": ["By Löwdin's projections in the DFT code, Au's d orbitals hold 9.44 electrons, and dxy + dx²−y² − (dxz + dyz)/2 − dz² is −0.38, with z along the axis of Vzz. These counts move charge from anions to cations, so they compare only between sites with like neighbours, and to about 0.03 electron. A positive imbalance makes Vzz more positive, but uneven p orbitals, which aren't counted, often outweigh it.", "The gradient at Au is less sure than the known error says. Those of linear gold(I) were 11 to 38% too small, and those of square-planar gold(III) up to 1.9 mm/s off, most of all where the measured one is near zero.", "Where the asymmetry is near 1, Vzz's sign and axis say little."]}, "run_times": {"this_property": ["r²SCAN single point with electric field gradients (12 atoms, 160 k-points): 26 s on 4 vCPUs (Intel Xeon).", "r²SCAN single point (12 atoms, 160 k-points): 49 s on 4 vCPUs (AMD EPYC).", "Together these used 5.0 vCPU-minutes."]}}